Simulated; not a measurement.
{"formula": "SnGe2F8", "space_group": "C2/m", "property": "Seebeck coefficient against doping and temperature", "of": {"carriers": "electrons"}, "method": {"name": "Boltzmann equation at a constant relaxation time, on HSE06's bands with spin–orbit coupling, as our own script fitted them to its levels and r²SCAN's", "program": "The DFT code and BoltzTraP2 26.3.1", "known_error": "In our only tests with gaps over 1 eV in r²SCAN, on three oxides and TiCoSb, whose gaps reach 2.2 eV, it fell short of all 14 measured coefficients, typically by a third."}, "notes": ["BoltzTraP2 interpolated the bands from 567 k-points that symmetry leaves distinct, and misses further points near the edges by about 1 meV.", "Each mass is that of one parabolic band with as many electrons and the same conductivity or Seebeck coefficient.", "While one sign of carrier conducts, the coefficient depends on how the relaxation time changes with energy, and not on its length. The second set of values has scattering in proportion to the density of states, which in doped crystals missed measurements by more, nearly always falling short, and sometimes had the wrong sign.", "The highest power factor is sought among the dopings of 10¹⁷ to 10²¹ per cm³ that give the coefficient the carriers' own sign, and leave the Fermi level within 0.5 eV of the gap.", "Doping only moves the Fermi level in the static crystal's bands, which is crude at 10²¹ per cm³. Phonon drag and polarons are left out, and whether the crystal can be so doped or so heated isn't calculated.", "The remaining notes are on the crystal's structure and ground state.", "The gap of a halide in r²SCAN+rVV10 is typically 25 to 35% too narrow, by our tests."], "caution": "Some of these results are doubtful; see the notes after them.", "values": {"net_doping_per_cm3": [1e+18, 1e+19, 1e+20, 1e+21], "seebeck_coefficient_microvolt_per_K": {"300 K": [-640, -442, -244, -66], "600 K": [-703, -504, -306, -115], "900 K": [-739, -540, -342, -147]}, "seebeck_coefficient_with_scattering_by_density_of_states_microvolt_per_K": {"300 K": [-631, -433, -236, -58], "600 K": [-691, -493, -295, -102], "900 K": [-725, -527, -328, -133]}, "seebeck_coefficient_by_axis_microvolt_per_K": {"best conducting": {"300 K": [-641, -442, -244, -66], "600 K": [-703, -505, -307, -116], "900 K": [-740, -542, -344, -149]}, "second": {"300 K": [-637, -439, -241, -61], "600 K": [-695, -497, -298, -105], "900 K": [-726, -528, -330, -132]}, "third": {"300 K": [-656, -457, -261, -86], "600 K": [-731, -532, -334, -141], "900 K": [-766, -568, -370, -168]}}, "conductivity_over_relaxation_time_1e18_per_ohm_m_s": {"300 K": [0.026, 0.26, 2.6, 25], "600 K": [0.025, 0.25, 2.5, 24], "900 K": [0.024, 0.24, 2.4, 23]}, "conductivity_over_relaxation_time_by_axis_1e18_per_ohm_m_s": {"best conducting": {"300 K": [0.06, 0.6, 6.0, 58], "600 K": [0.058, 0.58, 5.8, 56], "900 K": [0.056, 0.56, 5.6, 54]}, "second": {"300 K": [0.015, 0.15, 1.5, 13], "600 K": [0.014, 0.14, 1.4, 13], "900 K": [0.013, 0.13, 1.3, 12]}, "third": {"300 K": [0.0024, 0.024, 0.25, 3.0], "600 K": [0.0028, 0.028, 0.29, 3.2], "900 K": [0.0031, 0.031, 0.31, 3.4]}}, "fermi_level_above_the_conduction_band_bottom_eV": {"300 K": [-0.14, -0.08, -0.01, 0.11], "600 K": [-0.32, -0.2, -0.07, 0.1], "900 K": [-0.51, -0.33, -0.15, 0.08]}, "conductivity_mass_in_electron_masses": {"300 K": [1.1, 1.1, 1.1, 1.1], "600 K": [1.1, 1.1, 1.1, 1.2], "900 K": [1.2, 1.2, 1.2, 1.2]}, "seebeck_mass_in_electron_masses": {"300 K": [3.1, 3.1, 3.0, 2.2], "600 K": [2.5, 2.5, 2.5, 2.1], "900 K": [2.2, 2.2, 2.2, 2.0]}, "highest_power_factor_over_relaxation_time_1e10_W_per_m_K2_s": {"300 K": 18, "600 K": 35, "900 K": 51}, "doping_at_that_power_factor_per_cm3": {"300 K": 3e+20, "600 K": 5e+20, "900 K": 7e+20}, "seebeck_coefficient_at_that_power_factor_microvolt_per_K": {"300 K": -167, "600 K": -167, "900 K": -172}, "gap_of_these_bands_eV": 4.67}, "structure": {"cell": {"a": 9.178, "b": 7.176, "c": 5.093, "beta": 104.31}, "sites": [["Sn", "2a", 0, 0, 0], ["Ge", "4i", 0.3565, 0, 0.7203], ["F", "4i", 0.1292, 0, 0.738], ["F", "4i", 0.3864, 0, 0.0905], ["F", "8j", 0.1273, 0.1941, 0.218]], "relaxed_in": "r²SCAN+rVV10", "starting_structure": "a calculated one from the Alexandria database"}, "ground_state": {"method": "r²SCAN+rVV10", "program": "dft", "energy_above_hull_meV_per_atom": 88, "magnetic_order": "none"}, "notes_on_the_results": {"notes": ["The bands are r²SCAN's, corrected by a fit to HSE06's own levels at 43 k-points. Near the edges the fit misses a point that is left out of it by about 1 meV, on average.", "The bands have a gap of 4.67 eV, against a gap of 3.87 eV in r²SCAN with spin–orbit coupling.", "Within 0.3 eV of their bottom, the conduction bands have minima at the zone-boundary point k = (0.5, 0.5, 0) (one valley). Here k is in the reciprocal axes of the conventional cell. Valleys with a barrier of under 15 meV between them count as one.", "The values without an axis are for grains of all orientations side by side. In so low a symmetry the axes are the conductivity's principal ones, which are found anew at each doping and temperature. It can conduct under 5% as well along the third as it does at best, so the coefficient there is of little use."]}, "run_times": {"this_property": ["r²SCAN single point, 2 runs (11 atoms): 11 s (60 k-points) and 15 s (256 k-points) on 4 vCPUs (AMD EPYC).", "r²SCAN single point with band energies (11 atoms, 60 k-points, bands at 118 k-points): 9 s on 16 vCPUs (AMD EPYC).", "r²SCAN single point with band energies, 2 runs (11 atoms, 60 k-points): 8 s (bands at 15 k-points) and 13 s (bands at 38 k-points) on 4 vCPUs (AMD EPYC).", "r²SCAN+SOC single point with band energies, 7 runs (11 atoms, 60 k-points): from 10 s (bands at 78 k-points) to 29 s (bands at 127 k-points) on 16 vCPUs, summing to 2.0 min.", "Gaussian-process model of a hybrid's correction to the bands, 3 runs: 1 s each on 4 vCPUs (Intel Xeon), summing to 3 s.", "HSE06+SOC single point with band energies, 2 runs (11 atoms, 30 k-points, light settings): 76 s (bands at 13 k-points) and 84 s (bands at 18 k-points) on 16 vCPUs (Intel Xeon).", "BoltzTraP2, band interpolation and Boltzmann transport (11 atoms, 3 bands, 567 irreducible k-points): 5 s on 4 vCPUs (Intel Xeon).", "BoltzTraP2, band interpolation and search for valleys (11 atoms, 3 bands, 567 irreducible k-points): 4 s on 4 vCPUs (Intel Xeon).", "Together these used 82 vCPU-minutes."]}}